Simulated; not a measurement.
{"formula": "YMgNi4", "space_group": "F-43m", "property": "phonon-limited electrical resistivity", "method": {"name": "An attempt at harmonic phonons and their coupling to the electrons by linear response in r²SCAN, without spin–orbit coupling, and then at the Boltzmann equation, whose result our own script scales to the converged plasma energy", "program": "dft", "known_error": "In our tests it gave 0.35 to 1.6 times the measured resistivities of 37 compounds, and typically 0.85 times."}, "caution": "Some of these results are doubtful; see the notes after them.", "structure": {"cell": {"a": 6.944}, "sites": [["Y", "4a", 0, 0, 0], ["Mg", "4c", 0.25, 0.25, 0.25], ["Ni", "16e", 0.6236, 0.6236, 0.6236]], "relaxed_in": "r²SCAN", "starting_structure": "a calculated one from the Materials Project"}, "values": {"resistivity_300K_microohm_cm": null}, "ground_state": {"method": "r²SCAN", "program": "dft", "energy_above_hull_meV_per_atom": 0, "magnetic_order": "ferromagnetic", "kind_of_order_is_decided_in_this_method": false}, "notes_on_the_results": {"notes": ["No value is given. The ground state has moments, which a run in PBEsol didn't keep, and this calculation is of the crystal without them.", "The run's numbers follow all the same. They may be far off.", "The DFT code relaxed the crystal again in r²SCAN, where its volume is 0.1% smaller. Linear response gave its harmonic phonons and their coupling to the electrons, on a mesh that stands for a supercell 12 Å wide. The electrons' smearing of 0.4 eV, with which the phonons were calculated, can hide a weak charge-density wave. For the sums over the Fermi surface, the phonons and their coupling were interpolated onto a much denser mesh.", "By the Boltzmann equation, phonons give a perfect crystal 12.6 μΩ cm at 300 K.", "Carriers, in r²SCAN: a plasma energy of 3.75 eV, 0.64 states per eV per atom at the Fermi level, and a root mean square speed of 0.34 × 10⁶ m/s.", "Scattering: λ = 0.14, and λ_tr = 0.16 with each collision counted by how much it turns the current. Half of λ_tr comes from phonons under 18.7 meV. The lifetime, by Drude's formula, is 27.6 fs.", "In μΩ cm, the resistivity is 1207 λ_tr over the square of the plasma energy in eV, times 0.95 for how fully 300 K excites the phonons, and times 0.97 for the rest: the current favours the states that scatter least, and the bands change within kT of the Fermi level. With only the temperature and the phonons' excitation changed, as in Ziman's formula, it rises by 0.368% per K at 300 K, and falls to 1.74 μΩ cm at 77 K, where that formula errs high. Half of the resistivity at 77 K comes from phonons under 18.1 meV.", "The mean free path, weighted by the current, is 10.1 nm. A square wire 8 nm wide along an edge of the cubic cell would have 31.4 μΩ cm, if its walls scatter every electron diffusely. Wires in other directions may differ: in our two tests on cubic metals, they gave up to 7% more in NiAl, and about twice as much in ReO₃.", "By Drude's formula, the resistivity is scaled from the plasma energy on the Fermi surface's mesh to the converged one. The mean free path isn't scaled, and its change with the mesh isn't given. With an eighth of the points on the mesh for the Fermi surface, the resistivity comes out 1% higher, and the wire's differs by 6%. The full mesh's density of states is within 3% of the converged one. The phonons' own mesh wasn't refined. At q = (0.5, 0.5, 0.5) in the reciprocal axes of the cell that is given, where a distortion would double the primitive cell, the phonons are merely interpolated, so an instability there could be missed.", "The remaining notes are on the crystal's structure and ground state.", "The magnetic order is undecided, since the lowest states are too close to rank with confidence. DFT often gives a metal weak moments that the real one lacks, so this one's may not be real."]}, "run_times": {"this_property": ["r²SCAN single point, 2 runs (6 atoms): 5 s (5×5×5 k-mesh) and 11 s (1,024 k-points) on 4 vCPUs (AMD EPYC).", "r²SCAN relaxation (6 atoms, 432 k-points, 5 steps): 10 s on 4 vCPUs (AMD EPYC).", "r²SCAN DFPT electron–phonon coupling with its ground state, Boltzmann resistivity and Eliashberg equations (6 atoms, 432 k-points, 16-point q-mesh, 8,192-point fine k- and q-mesh): 36 min on 16 vCPUs (AMD EPYC).", "Together these used 9.6 vCPU-hours."]}}